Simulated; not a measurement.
{"formula": "Sr8PdGe2", "space_group": "C2/m", "property": "Bader charges", "method": {"name": "r²SCAN, with Bader's analysis of the density", "program": "our DFT code", "known_error": "In our tests on over 100 crystals, our DFT code's and VASP's mean charges of an element differed by 0.01 e in the median, and by about 0.3 e at most, in perchlorates, where our DFT code's match a calculation with all the electrons."}, "notes": ["Sites are numbered by element in the order of the structure's list, and are given only where an element's atoms differ by 0.05 e or more.", "A Bader charge is not an oxidation state: in a salt it's usually smaller, and in an alloy it also counts how the atoms share the space.", "Our own script averages the atoms' charges, and gives any maximum of the density on a bond between two like atoms of a non-metal or metalloid to those atoms.", "Electrons between the atoms, as in an electride, count as an atom's unless the density has a maximum there."], "structure": {"cell": {"a": 20.654, "b": 5.348, "c": 7.519, "beta": 102.97}, "sites": [["Sr", "4i", 0.0886, 0, 0.4156], ["Sr", "4i", 0.1642, 0, 0.9565], ["Sr", "4i", 0.2862, 0, 0.6767], ["Sr", "4i", 0.458, 0, 0.1901], ["Pd", "2a", 0, 0, 0], ["Ge", "4i", 0.3042, 0, 0.27]], "relaxed_in": "r²SCAN", "starting_structure": "a calculated one from the Alexandria database"}, "values": {"mean_charges_e": {"Sr": 1.03, "Pd": -3.07, "Ge": -2.57}, "charges_of_unlike_sites_e": {"Sr1": 0.82, "Sr2": 1.18, "Sr3": 1.1, "Sr4": 1.01}, "mean_basin_volumes_Å3": {"Sr": 28.4, "Pd": 66.1, "Ge": 55.8}}, "ground_state": {"method": "r²SCAN", "program": "our DFT code", "energy_above_hull_meV_per_atom": 107, "magnetic_order": "none"}, "run_times": {"this_property": ["Our DFT code, r²SCAN single point with Bader charges (11 atoms, 240 k-points): 12 s on 16 vCPUs (AMD EPYC)."]}}